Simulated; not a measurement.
{"title": "On CuCl₂(001), one Cu atom takes 2 I in exchange for the surface's halide", "sort": "ligand exchange", "process": "A model of a step in thermal atomic layer etching. Materials and reagents are varied systematically, so this pair needn't be a known or workable etch.", "surface": "CuCl₂(001). The reacting atom is one of the top Cu atoms, chosen for its low coordination. It starts with 4 Cl as neighbours, of which no Cl is terminal.", "notation": "Each energy is that of its equation's right side less the left, so it's negative where energy is released. What isn't in square brackets is a gas.", "series": [{"series": "On chlorides, heavier halides and chlorinated surfaces, a metal atom takes 2 I in exchange for the surface's halide", "what_changes": "the surface", "here": "CuCl₂(001)"}, {"series": "On CuCl₂(001), one Cu atom takes 2 of an anionic ligand in exchange for the surface's halide", "what_changes": "the ligand", "here": "I"}, {"series": "On CuCl₂(001), one Cu atom takes one I after another", "what_changes": "their number", "here": 2}, {"series": "On chlorides, heavier halides and chlorinated surfaces, a metal atom takes as many I as its valence", "what_changes": "the surface", "here": "CuCl₂(001)"}], "method": {"slab": "The slab was cut from the crystal, at r²SCAN+rVV10's lattice, as a stoichiometric and nonpolar one whose ending the learned potential PET-MAD chose. Both its sides were relaxed in r²SCAN+rVV10 before its lowest atoms were held. Its ions start in high spin, all parallel. The searches for lower electronic states keep that order, and no Hubbard U is used. For this record DFT relaxed all but the 30 held atoms of the slab's 90 (Cu₃₀Cl₆₀), in a periodic cell of 13.04 by 13.04 Å at 101° (1.67 nm²) that is 27.5 Å high.", "dft": "Plane-wave PAW DFT in our DFT code, with a cutoff of 570 eV (around which the plane waves fade out), the Γ point alone, Gaussian smearing of 0.02 eV and a dipole correction. Each gas is one molecule in a box, at the same cutoff. Structures were converged on r²SCAN+rVV10's own forces, to 0.03 eV/Å unless a doubt says otherwise, by our optimiser, in which a learned potential only chooses the next point. Each energy is then a single point with a search for lower electronic states, magnetic ones included. The values in HSE06-D3(BJ), rev-vdW-DF2 and RPBE are such single points on r²SCAN+rVV10's structures, and not those methods' own minima or saddles. RPBE has no dispersion term, so can put a state that dispersion binds, as it does a large adsorbed molecule, far too high.", "search": "Each changed surface was searched with the potential PET-MAD-S 1.6, learned from r²SCAN without spin, with D3(BJ) added, in 144 to 480 relaxations from random starts, short hot dynamics, ligands placed anew and hops of anions. The lowest forms were then annealed and ranked again by a second learned potential, for further starts. Only forms in which every ligand is whole and bonded to the reacting atom, and no other metal atom has moved by over 1.6 Å, were counted. Those counts include a deeper search, from new starts and with more moves of anions, for the surface with 2 I on its Cu atom and 2 Cl fewer and the surface without its Cu atom and 2 Cl. The vacancy was also searched without the limit on moves, which gained 0.1 eV at most. Molecules' shapes and spins were searched with the learned potential OrbMol-v2. DFT relaxed the lowest one or few of each, and its own lowest is given. A lower form may exist.", "crystal": "The bulk crystal is CuCl₂ in the space group C2/m, relaxed in r²SCAN+rVV10, with a 7×7×4 mesh of k-points. It starts as a ferromagnet, and its largest moment in μB ends at 0.7 in HSE06-D3(BJ), 0.5 in RPBE, 0.5 in rev-vdW-DF2 and 0.6 in r²SCAN+rVV10."}, "known_errors": ["This sort missed our check against the temperatures at which chlorosilanes and TiCl₄ begin to etch fluoride powders, which tests only an order. Over 17 cases, the energy of an atom's whole removal from one flat face in r²SCAN+rVV10 put 28 of 38 like pairs (74%) in the measured order, where the mark was 75% and chance gives 50%. Those cases rest on seven slabs, and no other ligand or sort of surface was tested.", "A search with twice the effort and another seed led DFT to a form of one of the changed surfaces over 0.1 eV lower in 11 of 46 repeated cases (by up to 1.33 eV). Those repeats were made without any deeper search. On halides, slabs with 1.5 to 2.1 times the atoms changed 12 cases' energies by 0.076 eV on average (2.1% of their mean size), and by at most 0.22. VASP, on the same structures and where it found the same total moments, changed 26 cases' energies by 0.035 eV on average (1.3% of their mean size), and by at most 0.18. A finer k-mesh changed 24 cases' energies by 0.007 eV on average (0.2% of their mean size), and by at most 0.08.", "With two or more ligands on the atom, one search alone can miss a far lower form. ", "Molecules and crystals passed our check of the changes between like cases, against measured or tabulated enthalpies, which include the vibrations that these energies lack. r²SCAN+rVV10's mean errors, with their shares of the enthalpies' mean size, were 0.17 eV (5%) for 19 sublimations of halides, 0.10 eV (9%) for 13 gaseous dimers and adducts, 0.31 eV (33%) for 9 gas reactions that each exchange two to four F for Cl (half of it from InF₃ alone) and 0.33 eV (35%) for 4 reactions that form gaseous acetylacetonates. In the first two groups its values mostly lie above the enthalpies. On r²SCAN+rVV10's structures the four shares were 4, 8, 50 and 52% in HSE06-D3(BJ); 11, 10, 39 and 46% in rev-vdW-DF2; 43, 42, 41 and 53% in RPBE; 4, 5, 35 and 24% in ωB97M-V.", "Energies are electronic ones, extrapolated to no smearing, with no zero-point, thermal or entropy terms and no spin–orbit coupling. They hold for this slab and coverage, and the slab's size wasn't varied for this case.", "These are differences between minima. No barrier was calculated, nor any decomposition of the ligands, and each gas is the one written molecule, though some would condense or form larger ones."], "values": [{"quantity": "energy to take up the last ligand from its acid", "definition": "[the surface with 1 I on its Cu atom and 1 Cl fewer] + HI → [the surface with 2 I on its Cu atom and 2 Cl fewer] + HCl", "eV": {"r²SCAN+rVV10": -0.12, "HSE06-D3(BJ)": -0.29, "rev-vdW-DF2": -1.43, "RPBE": -1.04}, "agreement": "The 3 methods with dispersion agree on the sign, and span 1.31 eV, at least twice the size of r²SCAN+rVV10's value. RPBE, without dispersion, has the same sign as r²SCAN+rVV10."}, {"quantity": "energy for the atom to leave with its ligands", "definition": "[the surface with 2 I on its Cu atom and 2 Cl fewer] → [the surface without its Cu atom and 2 Cl] + CuI₂", "eV": {"r²SCAN+rVV10": 3.05, "HSE06-D3(BJ)": 3.45, "rev-vdW-DF2": 3.68, "RPBE": 1.52}, "agreement": "The 3 methods with dispersion agree on the sign, and span 0.63 eV, or 21% of r²SCAN+rVV10's value. RPBE, without dispersion, has the same sign as r²SCAN+rVV10."}, {"quantity": "energy for the atom to leave as its plain halide", "definition": "[the starting surface] → [the surface without its Cu atom and 2 Cl] + CuCl₂", "eV": {"r²SCAN+rVV10": 3.57, "HSE06-D3(BJ)": 3.71, "rev-vdW-DF2": 2.79, "RPBE": 1.26}, "agreement": "The 3 methods with dispersion agree on the sign, and span 0.92 eV, or 26% of r²SCAN+rVV10's value. RPBE, without dispersion, has the same sign as r²SCAN+rVV10."}, {"quantity": "energy of the whole removal from this site", "definition": "[the starting surface] + 2 HI → [the surface without its Cu atom and 2 Cl] + CuI₂ + 2 HCl", "eV": {"r²SCAN+rVV10": 2.74, "HSE06-D3(BJ)": 2.86, "rev-vdW-DF2": 1.94, "RPBE": 0.39}, "agreement": "The 3 methods with dispersion agree on the sign, and span 0.92 eV, or 34% of r²SCAN+rVV10's value. RPBE, without dispersion, has the same sign as r²SCAN+rVV10."}, {"quantity": "energy of the whole removal from the bulk crystal", "definition": "[one Cu atom's share of the bulk crystal] + 2 HI → CuI₂ + 2 HCl", "eV": {"r²SCAN+rVV10": 1.19, "HSE06-D3(BJ)": 1.26, "rev-vdW-DF2": 0.71, "RPBE": -0.33}, "agreement": "The 3 methods with dispersion agree on the sign, and span 0.55 eV, or 46% of r²SCAN+rVV10's value. RPBE, without dispersion, has the opposite sign to r²SCAN+rVV10."}], "notes": ["In 5 of the slabs the program warned of a lower magnetic state than the order that is kept.", "With 2 I, 1 I lies under the surface, and no way there was calculated. So that state's energy isn't that of binding on top.", "In RPBE and rev-vdW-DF2 a slab has next to no gap where r²SCAN+rVV10 gives it one, so those values are less sure.", "HSE06-D3(BJ)'s values are less sure, since the program warned of the surface with 1 I on its Cu atom and 1 Cl fewer, the surface with 2 I on its Cu atom and 2 Cl fewer and the surface without its Cu atom and 2 Cl (lower energy magnetic state).", "rev-vdW-DF2's values are less sure, since the program warned of the starting surface, the surface with 1 I on its Cu atom and 1 Cl fewer, the surface with 2 I on its Cu atom and 2 Cl fewer, the surface without its Cu atom and 2 Cl, CuI₂ and CuCl₂ (lower energy magnetic state, saddle point, unconfirmed state, changed order, fractionally occupied shell).", "RPBE's values are less sure, since the program warned of the starting surface, the surface with 1 I on its Cu atom and 1 Cl fewer, the surface with 2 I on its Cu atom and 2 Cl fewer, the surface without its Cu atom and 2 Cl and CuCl₂ (lower energy magnetic state, changed order, unconfirmed state, changed orbitals)."], "states": {"about": "All of these are r²SCAN+rVV10's, unless a key names another method. An atom's number is its place in the cell, and a bonded neighbour is any atom within about 1.3 times the sum of the covalent radii. Atoms' moments are Hirshfeld's. A slab's gap and edges are those of the whole thin slab at its k-points, surface states and underside included, so they aren't the material's own. Where a molecule has no bound empty level, its LUMO is a state of its box. The dipole is the whole cell's, and is positive where its positive end is on top. Numbers differ from state to state. Positions are those of the reacting atom, its ligands and their bonded neighbours, or of the atoms around a vacancy, with the vacuum along +z.", "each": [{"state": "the starting surface", "formula": "Cu₃₀Cl₆₀", "bonded_neighbours_Å": {"Cu22": "Cl46 2.28, Cl54 2.28, Cl73 2.28, Cl81 2.28"}, "bonds_that_tie_it_to_the_surface_Å": {"Cu22": [2.28, 2.28, 2.28, 2.28]}, "bader_charges_e": {"Cu22": 1.01}, "moments_muB": {"cell": 30.0, "Cu22": 0.58, "sizes on the other Cu": "0.58 to 0.58"}, "gap_eV": {"r²SCAN+rVV10": 0.87, "HSE06-D3(BJ)": 2.53}, "band_edges_from_the_vacuum_eV": {"r²SCAN+rVV10": {"highest_filled": -7.12, "lowest_empty": -6.25}, "HSE06-D3(BJ)": {"highest_filled": -7.99, "lowest_empty": -5.46}}, "dipole_e_Å": 0.0, "positions_Å": "Cu22 5.84 7.99 13.11; Cl46 7.50 8.77 11.75; Cl54 5.40 6.21 11.75; Cl73 6.27 9.77 14.47; Cl81 4.18 7.21 14.47"}, {"state": "the surface with 1 I on its Cu atom and 1 Cl fewer", "formula": "Cu₃₀ICl₅₉", "other_starts_relaxed_by_dft_lie_higher_by_eV": [0.11, 0.11, 0.11], "bonded_neighbours_Å": {"Cu22": "Cl72 2.26, Cl80 2.27, Cl46 2.30, I90 2.60"}, "bonds_that_tie_it_to_the_surface_Å": {"Cu22": [2.26, 2.27, 2.3]}, "ligands'_bonds_to_metal_atoms_Å": ["I: I90–Cu22 2.60, I90–Cu25 2.60"], "rise_from_its_starting_place_Å": 0.12, "bader_charges_e": {"Cu22": 0.91, "I90": -0.21}, "moments_muB": {"cell": 30.0, "Cu22": 0.52, "I90": 0.38, "sizes on the other Cu": "0.52 to 0.58"}, "gap_eV": {"r²SCAN+rVV10": 0.65, "HSE06-D3(BJ)": 2.18}, "dipole_e_Å": 0.11}, {"state": "the surface with 2 I on its Cu atom and 2 Cl fewer", "formula": "Cu₃₀I₂Cl₅₈", "other_starts_relaxed_by_dft_lie_higher_by_eV": [0.02, 0.14], "bonded_neighbours_Å": {"Cu22": "Cl79 2.26, Cl53 2.29, I89 2.56, I90 2.59"}, "bonds_that_tie_it_to_the_surface_Å": {"Cu22": [2.26, 2.29]}, "ligands'_bonds_to_metal_atoms_Å": ["I: I89–Cu6 3.07, I89–Cu18 2.55, I89–Cu22 2.56", "I: I90–Cu18 2.59, I90–Cu22 2.59"], "rise_from_its_starting_place_Å": 0.19, "bader_charges_e": {"Cu22": 0.8, "I89": -0.17, "I90": -0.21, "sum over the ligands": -0.38}, "moments_muB": {"cell": 30.0, "Cu22": 0.47, "I89": 0.36, "I90": 0.36, "sizes on the other Cu": "0.47 to 0.58"}, "gap_eV": {"r²SCAN+rVV10": 0.34, "HSE06-D3(BJ)": 1.81}, "band_edges_from_the_vacuum_eV": {"r²SCAN+rVV10": {"highest_filled": -6.56, "lowest_empty": -6.22}, "HSE06-D3(BJ)": {"highest_filled": -7.26, "lowest_empty": -5.44}}, "dipole_e_Å": 0.02, "positions_Å": "Cu6 9.52 7.11 13.19; Cu18 8.04 10.68 13.30; Cu22 5.74 7.86 13.30; Cl53 5.34 6.14 11.85; Cl79 4.05 7.14 14.61; I89 7.46 8.80 11.66; I90 6.30 9.76 14.97"}, {"state": "HI", "formula": "HI", "bonded_neighbours_Å": {"H1": "I2 1.61"}, "bader_charges_e": {"H1": -0.06, "I2": 0.06}}, {"state": "HCl", "formula": "HCl", "bonded_neighbours_Å": {"H1": "Cl2 1.28"}, "bader_charges_e": {"H1": 0.29, "Cl2": -0.29}}, {"state": "the surface without its Cu atom and 2 Cl", "formula": "Cu₂₉Cl₅₈", "other_starts_relaxed_by_dft_lie_higher_by_eV": [0.18, 0.59], "bonded_neighbours_Å": {"Cl53": "Cu24 2.13, Cu10 2.65", "Cl45": "Cu18 2.13, Cu6 2.65", "Cu24": "Cl53 2.13, Cl84 2.23, Cl61 2.26, Cl81 2.55", "Cu18": "Cl45 2.13, Cl69 2.23, Cl39 2.26, Cl70 2.55", "Cu10": "Cl54 2.27, Cl51 2.28, Cl62 2.29, Cl59 2.32, Cl53 2.65", "Cu6": "Cl54 2.27, Cl51 2.28, Cl46 2.29, Cl43 2.32, Cl45 2.65"}, "moments_muB": {"cell": 29.0, "sizes on the other Cu": "0.57 to 0.59"}, "gap_eV": {"r²SCAN+rVV10": 0.5, "HSE06-D3(BJ)": 2.05}, "dipole_e_Å": 0.07, "positions_Å": "Cu6 9.26 7.32 13.03; Cu10 7.19 4.78 13.03; Cu18 7.91 10.75 12.78; Cu24 3.55 5.42 12.78; Cl45 7.45 8.87 11.88; Cl53 5.30 6.25 11.88"}, {"state": "CuI₂", "formula": "CuI₂", "bonded_neighbours_Å": {"Cu1": "I2 2.35, I3 2.35"}, "bader_charges_e": {"Cu1": 0.49, "I2": -0.25, "I3": -0.25}, "moments_muB": {"molecule": 1.0, "I2": 0.34, "I3": 0.34, "Cu1": 0.33}, "homo_lumo_gap_eV": {"r²SCAN+rVV10": 0.25, "HSE06-D3(BJ)": 1.15}, "positions_Å": "Cu1 8.01 8.00 8.50; I2 8.53 7.84 6.21; I3 7.48 8.17 10.79"}, {"state": "CuCl₂", "formula": "CuCl₂", "bonded_neighbours_Å": {"Cu1": "Cl2 2.03, Cl3 2.03"}, "bader_charges_e": {"Cu1": 0.87, "Cl3": -0.43}, "moments_muB": {"molecule": 1.0, "Cu1": 0.49, "Cl2": 0.26, "Cl3": 0.26}}]}, "run_times": ["r²SCAN+rVV10 relaxation in our DFT code, with the learned potential PET-MAD choosing the steps, 15 runs (87 to 90 atoms): 189 to 633 s each on 16 vCPUs (AMD EPYC, Intel Xeon).", "r²SCAN+rVV10 single point in our DFT code, with a search for lower electronic states, 15 runs (87 to 90 atoms): 120 to 619 s each on 16 vCPUs (AMD EPYC, Intel Xeon).", "search for low forms with the learned potential PET-MAD and D3(BJ), 7 runs (87 to 90 atoms): 956 to 1,837 s each on 16 vCPUs (AMD EPYC).", "search for low forms with the learned potential PET-MAD and D3(BJ) (90 atoms): 885 s on 32 vCPUs (Intel Xeon).", "rev-vdW-DF2 single point in our DFT code, with a search for lower electronic states, 5 runs (87 to 90 atoms): 92 to 633 s each on 16 vCPUs (AMD EPYC, Intel Xeon 6975P-C).", "RPBE single point in our DFT code, with a search for lower electronic states, 5 runs (87 to 90 atoms): 75 to 494 s each on 16 vCPUs (AMD EPYC, AMD EPYC 9755).", "HSE06-D3(BJ) single point in our DFT code, with a search for lower electronic states, 3 runs (87 to 90 atoms): 19 to 24 s each on one H200.", "anneals by molecular dynamics, and relaxations with a learned potential, and not DFT, 4 runs (87 to 90 atoms): 73 to 106 s each on one shared H100.", "HSE06-D3(BJ) single point in our DFT code, with a search for lower electronic states, 2 runs (90 atoms): 907 to 1,495 s each on 16 vCPUs (Intel Xeon, Intel Xeon 6975P-C).", "search for a molecule's low forms with the learned potential OrbMol-v2, 4 runs (2 to 3 atoms): 9 to 11 s each on 8 vCPUs (AMD EPYC, Intel Xeon).", "r²SCAN+rVV10 relaxation of a molecule in our DFT code, with the learned potential OrbMol-v2 choosing the steps, 4 runs (2 to 3 atoms): 12 to 130 s each on 16 vCPUs (AMD EPYC, Intel Xeon).", "r²SCAN+rVV10 single point of a molecule in our DFT code, with a search for lower electronic states, 3 runs (2 to 3 atoms): 37 to 78 s each on 8 vCPUs (AMD EPYC).", "rev-vdW-DF2 single point of a molecule in our DFT code, with a search for lower electronic states, 3 runs (2 to 3 atoms): 21 to 66 s each on 8 vCPUs (AMD EPYC).", "RPBE single point of a molecule in our DFT code, with a search for lower electronic states, 3 runs (2 to 3 atoms): 9 to 74 s each on 8 vCPUs (AMD EPYC).", "HSE06-D3(BJ) single point of a molecule in our DFT code, with a search for lower electronic states, 2 runs (2 atoms): 17 to 23 s each on 8 vCPUs (AMD EPYC).", "ωB97M-V single point of a molecule in our DFT code, with a search for lower electronic states, 2 runs (2 atoms): 60 to 90 s each on 8 vCPUs (AMD EPYC).", "r²SCAN+rVV10 single point of a molecule in our DFT code, with a search for lower electronic states (3 atoms): 275 s on 16 vCPUs (AMD EPYC).", "rev-vdW-DF2 single point of a molecule in our DFT code, with a search for lower electronic states (3 atoms): 64 s on 16 vCPUs (AMD EPYC).", "RPBE single point of a molecule in our DFT code, with a search for lower electronic states (3 atoms): 86 s on 16 vCPUs (Intel Xeon).", "HSE06-D3(BJ) single point of a molecule in our DFT code, with a search for lower electronic states (3 atoms): 35 s on 16 vCPUs (Intel Xeon).", "ωB97M-V single point of a molecule in our DFT code, with a search for lower electronic states (3 atoms): 945 s on 16 vCPUs (AMD EPYC).", "HSE06-D3(BJ) single point of a molecule in our DFT code, with a search for lower electronic states (3 atoms): 17 s on one H200.", "ωB97M-V single point of a molecule in our DFT code, with a search for lower electronic states (3 atoms): 19 s on one H200.", "r²SCAN+rVV10 single point of the bulk crystal in our DFT code, with a search for lower electronic states (3 atoms): 8 s on 16 vCPUs (AMD EPYC).", "rev-vdW-DF2 single point of the bulk crystal in our DFT code, with a search for lower electronic states (3 atoms): 7 s on 16 vCPUs (AMD EPYC).", "RPBE single point of the bulk crystal in our DFT code, with a search for lower electronic states (3 atoms): 7 s on 16 vCPUs (AMD EPYC).", "HSE06-D3(BJ) single point of the bulk crystal in our DFT code, with a search for lower electronic states (3 atoms): 12 s on one H100."]}